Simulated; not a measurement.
{"formula": "Ti6CoSn2", "space_group": "P-62m", "property": "electric field gradients and quadrupole couplings", "method": {"name": "r²SCAN", "program": "dft", "known_error": "In our tests on 74 crystals, none a known magnet or with a U, 83 quadrupole couplings lay typically 10% from the measured ones, but small ones can be far off, and in four salts with nearly degenerate d orbitals Fe's Mössbauer splittings were mostly 1.6 to 3 times too large."}, "notes": ["The gradients are for atoms at rest. Vzz is the tensor's principal value of largest size. A coupling is the size of eQVzz/h, for the isotope's tabulated quadrupole moment Q (Stone, IAEA, INDC(NDS)-0833, 2021). A site's number counts its element's sites in the structure's order.", "Spin–orbit coupling is left out, which can move the gradients at and beside Sn. In our tests it moved some heavy elements' by next to nothing, and Bi's in Bi₂Se₃ by over half.", "The remaining notes are on the crystal's structure and ground state.", "r²SCAN puts the magnetic metals Cr, Fe and Co too low in energy beside many of their compounds, so one that has been made can seem unstable, most of all where that element is among its competing phases.", "r²SCAN can give a metal moments that are too large, or that the real one lacks, and can choose the wrong order."], "caution": "Some of these results are doubtful; see the notes after them.", "values": {"sites": {"Ti1": {"Vzz_1e21_V_per_m2": 3.82, "asymmetry": 0.57, "isotope": "49Ti", "quadrupole_coupling_size_MHz": 22.8, "highest_NQR_line_MHz": 4.72}, "Ti2": {"Vzz_1e21_V_per_m2": -1.79, "asymmetry": 0.25, "isotope": "49Ti", "quadrupole_coupling_size_MHz": 10.7, "highest_NQR_line_MHz": 2.27}, "Co": {"Vzz_1e21_V_per_m2": 9.02, "asymmetry": 0.04, "Vzz_axis": "along c", "isotope": "59Co", "quadrupole_coupling_size_MHz": 91.6, "highest_NQR_line_MHz": 19.6}, "Sn": {"Vzz_1e21_V_per_m2": 18.5, "asymmetry": 0.02}}}, "structure": {"cell": {"a": 7.526, "c": 3.211}, "sites": [["Ti", "3f", 0.3809, 0, 0], ["Ti", "3g", 0.7609, 0, 0.5], ["Co", "1a", 0, 0, 0], ["Sn", "2d", "1/3", "2/3", 0.5]], "relaxed_in": "r²SCAN", "starting_structure": "a calculated one from the Open Quantum Materials Database"}, "ground_state": {"method": "r²SCAN", "program": "dft", "energy_above_hull_meV_per_atom": 36, "magnetic_order": "antiferromagnetic"}, "notes_on_the_results": {"notes": ["By Löwdin's projections, Co's d orbitals hold 7.88 electrons, and dxy + dx²−y² − (dxz + dyz)/2 − dz² is +0.03, with z along the axis of Vzz. These counts move charge from anions to cations, so they compare only between sites with like neighbours, and to about 0.03 electron. A positive imbalance makes Vzz more positive, but uneven p orbitals, which aren't counted, often outweigh it.", "At Ti1, Ti2 and Sn, a coarser mesh of k-points may change the gradient by up to a quarter, or by 0.04 × 10²¹ V/m² where it is small.", "The gradients are those of the magnetic state, whose order, uneven filling of the orbitals or slight distortion can give a site a gradient or an asymmetry that the structure's symmetry forbids. Where it makes a site's atoms differ, the largest is given. Vzz runs from −1.79 to −1.51 at Ti2. An NQR line leaves out the hyperfine field of that order, which would split it."]}, "run_times": {"this_property": ["r²SCAN single point with electric field gradients, 2 runs (18 atoms, spin-polarised): 84 s (300 k-points) and 2.0 min (600 k-points) on 16 vCPUs (AMD EPYC).", "r²SCAN single point (18 atoms, 300 k-points, spin-polarised): 2.0 min on 16 vCPUs (AMD EPYC).", "Together these used 86 vCPU-minutes."]}}